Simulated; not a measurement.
{"formula": "Sr3Au4Al7", "space_group": "C2/m", "property": "electric field gradients and quadrupole couplings", "method": {"name": "r²SCAN", "program": "dft", "known_error": "These runs use's own PAW data, which differ from the ground state's."}, "notes": ["The gradients are for atoms at rest. Vzz is the tensor's principal value of largest size. A coupling is the size of eQVzz/h, for the isotope's tabulated quadrupole moment Q (Stone, IAEA, INDC(NDS)-0833, 2021). A site's number counts its element's sites in the structure's order.", "Spin–orbit coupling is left out, which can move the gradients at and beside Au. In our tests it moved some heavy elements' by next to nothing, and Bi's in Bi₂Se₃ by over half."], "caution": "Some of these results are doubtful; see the notes after them.", "values": {"sites": {"Sr1": {"Vzz_1e21_V_per_m2": 4.65, "asymmetry": 0.49, "isotope": "87Sr", "quadrupole_coupling_size_MHz": 34.3, "highest_NQR_line_MHz": 5.6}, "Sr2": {"Vzz_1e21_V_per_m2": 4.59, "asymmetry": 0.45, "isotope": "87Sr", "quadrupole_coupling_size_MHz": 33.9, "highest_NQR_line_MHz": 5.55}, "Au1": {"Vzz_1e21_V_per_m2": -13.5, "asymmetry": 0.61, "Vzz_axis": "along b", "isotope": "197Au", "quadrupole_coupling_size_MHz": 178, "highest_NQR_line_MHz": 94.3}, "Au2": {"Vzz_1e21_V_per_m2": 14.0, "asymmetry": 0.45, "Vzz_axis": "towards a neighbouring Al", "isotope": "197Au", "quadrupole_coupling_size_MHz": 185, "highest_NQR_line_MHz": 95.6}, "Al1": {"Vzz_1e21_V_per_m2": -1.38, "asymmetry": 0.62, "isotope": "27Al", "quadrupole_coupling_size_MHz": 4.91, "highest_NQR_line_MHz": 1.38}, "Al2": {"Vzz_1e21_V_per_m2": 2.54, "asymmetry": 0.35, "isotope": "27Al", "quadrupole_coupling_size_MHz": 9.0, "highest_NQR_line_MHz": 2.64}, "Al3": {"Vzz_1e21_V_per_m2": 1.39, "asymmetry": 0.12, "isotope": "27Al", "quadrupole_coupling_size_MHz": 4.94, "highest_NQR_line_MHz": 1.48}, "Al4": {"Vzz_1e21_V_per_m2": 1.32, "asymmetry": 0.94, "isotope": "27Al", "quadrupole_coupling_size_MHz": 4.67, "highest_NQR_line_MHz": 1.25}}}, "structure": {"cell": {"a": 16.396, "b": 4.41, "c": 10, "beta": 125.71}, "sites": [["Sr", "2a", 0, 0, 0], ["Sr", "4i", 0.3032, 0, 0.3063], ["Au", "4i", 0.1215, 0, 0.8425], ["Au", "4i", 0.3421, 0, 0.7098], ["Al", "2c", 0, 0, 0.5], ["Al", "4i", 0.1421, 0, 0.4157], ["Al", "4i", 0.3215, 0, 0.98], ["Al", "4i", 0.4997, 0, 0.7038]], "relaxed_in": "r²SCAN", "starting_structure": "a calculated one from the Alexandria database"}, "ground_state": {"method": "r²SCAN", "program": "dft", "energy_above_hull_meV_per_atom": 58, "magnetic_order": "none"}, "notes_on_the_results": {"notes": ["By Löwdin's projections in the DFT code, Au1's d orbitals hold 9.55 electrons, and dxy + dx²−y² − (dxz + dyz)/2 − dz² is +0.03, with z along the axis of Vzz; Au2's d orbitals hold 9.57 electrons, and dxy + dx²−y² − (dxz + dyz)/2 − dz² is −0.04, with z along the axis of Vzz. These counts move charge from anions to cations, so they compare only between sites with like neighbours, and to about 0.03 electron. A positive imbalance makes Vzz more positive, but uneven p orbitals, which aren't counted, often outweigh it.", "The gradient at Au1 and Au2 is less sure than the known error says. Those of linear gold(I) were 11 to 38% too small, and those of square-planar gold(III) up to 1.9 mm/s off, most of all where the measured one is near zero.", "At Sr1, Sr2, Al1, Al2, Al3 and Al4, a coarser mesh of k-points may change the gradient by up to a quarter, or by 0.04 × 10²¹ V/m² where it is small.", "Where the asymmetry is near 1, Vzz's sign and axis say little."]}, "run_times": {"this_property": ["r²SCAN single point with electric field gradients (14 atoms, 675 k-points): 3.6 min on 4 vCPUs (Intel Xeon).", "r²SCAN single point with electric field gradients on a coarser k-mesh as a check (14 atoms, 324 k-points): 55 s on 4 vCPUs (Intel Xeon).", "r²SCAN single point (14 atoms, 324 k-points): 15 s on 16 vCPUs (AMD EPYC).", "Together these used 22 vCPU-minutes."]}}